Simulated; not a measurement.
{"series": "Core levels of the products of the adsorption of Hacac on the hydroxylated (100) faces of Si and Ge", "what_changes": "the share of Ge", "about": "These values are gathered from the members' own records, and the series may have further members that aren't given here. A pair of members is compared in the methods that have both. The methods disagree on it if two put it in opposite orders, each by more than any stated margin, and it's otherwise too close to tell if one is within that margin. Signs are counted likewise. A percentage is null where the mean size is within the margin. Agreement between methods doesn't show that they're right.", "quantities": [{"quantity": "O 1s binding energy from the clean face's vacuum level, in eV", "methods_and_checks": ["Plane-wave PAW DFT in VASP 6.6.1, as the difference of total energies with and without a core hole, corrected on a surface for the hole's periodic images. Each functional takes the same structure, which r²SCAN+rVV10 in our DFT code relaxed, mostly from a learned potential's proposal. Each element's binding energies are tied to one measured line, so the functionals' agreement on their size shows little, and it's their changes between members that test them. The runs have a frozen core, and on our test molecules r²SCAN's 2p shifts of Al, Si, P and S were on average 6 to 7% larger than all-electron PySCF's, by up to 0.6 eV, and some metals' were off by as large a share or more. A small shift whose initial- and final-state parts nearly cancel can be off by a larger one. A member with unlike atoms of an element gives the sort that its note names. Unless the quantity names an element, that atom can be of another element from one member to the next, as the one that binds comes first. Outside metals each face has its own zero, its vacuum level, so a change of binding energy between faces includes that of their potentials, and spectra wouldn't show it as it stands. Members can differ in their site and coverage, and their own records have the known errors."], "members": [{"member": "Si(100)-(2×1), with one OH and one H on each dimer, and every OH on the same side of the row", "note": "1s of O in C5H8O2, bonded to C, and to Si of the surface", "r²SCAN": 536.35, "HSE06": 536.31, "PBEsol": 536.43}, {"member": "Si₀.₅Ge₀.₅(100), with OH on each dimer's Si and H on its Ge, on alternate sides of the row", "note": "1s of O in C5H8O2, bonded to C, and to Si of the surface", "r²SCAN": 536.28, "HSE06": 536.22, "PBEsol": 536.36}], "agreement": {"margin": 0.1, "all methods": {"on_each_member's_sign": {"agree": 2, "disagree": 0}, "on_each_pair's_order": {"agree": 0, "disagree": 0, "too_close_to_tell": 1}}, "HSE06 against r²SCAN": {"on_each_member's_sign": {"agree": 2, "disagree": 0}, "on_each_pair's_order": {"agree": 0, "disagree": 0, "too_close_to_tell": 1}, "mean_difference": -0.05, "mean_absolute_difference_as_percent_of_the_mean_size": 0.0, "mean_absolute_difference_in_changes_between_members_as_percent_of_their_mean_size": null}, "PBEsol against r²SCAN": {"on_each_member's_sign": {"agree": 2, "disagree": 0}, "on_each_pair's_order": {"agree": 0, "disagree": 0, "too_close_to_tell": 1}, "mean_difference": 0.08, "mean_absolute_difference_as_percent_of_the_mean_size": 0.0, "mean_absolute_difference_in_changes_between_members_as_percent_of_their_mean_size": null}}}, {"quantity": "shift from free Hacac's O bonded to C, in eV", "methods_and_checks": ["Plane-wave PAW DFT in VASP 6.6.1, as the difference of total energies with and without a core hole, corrected on a surface for the hole's periodic images. Each functional takes the same structure, which r²SCAN+rVV10 in our DFT code relaxed, mostly from a learned potential's proposal. Each element's binding energies are tied to one measured line, so the functionals' agreement on their size shows little, and it's their changes between members that test them. The runs have a frozen core, and on our test molecules r²SCAN's 2p shifts of Al, Si, P and S were on average 6 to 7% larger than all-electron PySCF's, by up to 0.6 eV, and some metals' were off by as large a share or more. A small shift whose initial- and final-state parts nearly cancel can be off by a larger one. A member with unlike atoms of an element gives the sort that its note names. Unless the quantity names an element, that atom can be of another element from one member to the next, as the one that binds comes first. Outside metals each face has its own zero, its vacuum level, so a change of binding energy between faces includes that of their potentials, and spectra wouldn't show it as it stands. Members can differ in their site and coverage, and their own records have the known errors."], "members": [{"member": "Si(100)-(2×1), with one OH and one H on each dimer, and every OH on the same side of the row", "note": "1s of O in C5H8O2, bonded to C, and to Si of the surface; counted from free Hacac's O bonded to C", "HSE06": -0.87, "PBEsol": -0.9}, {"member": "Si₀.₅Ge₀.₅(100), with OH on each dimer's Si and H on its Ge, on alternate sides of the row", "note": "1s of O in C5H8O2, bonded to C, and to Si of the surface; counted from free Hacac's O bonded to C", "HSE06": -0.96, "PBEsol": -0.97}]}, {"quantity": "C 1s binding energy from the clean face's vacuum level, in eV", "methods_and_checks": ["Plane-wave PAW DFT in VASP 6.6.1, as the difference of total energies with and without a core hole, corrected on a surface for the hole's periodic images. Each functional takes the same structure, which r²SCAN+rVV10 in our DFT code relaxed, mostly from a learned potential's proposal. Each element's binding energies are tied to one measured line, so the functionals' agreement on their size shows little, and it's their changes between members that test them. The runs have a frozen core, and on our test molecules r²SCAN's 2p shifts of Al, Si, P and S were on average 6 to 7% larger than all-electron PySCF's, by up to 0.6 eV, and some metals' were off by as large a share or more. A small shift whose initial- and final-state parts nearly cancel can be off by a larger one. A member with unlike atoms of an element gives the sort that its note names. Unless the quantity names an element, that atom can be of another element from one member to the next, as the one that binds comes first. Outside metals each face has its own zero, its vacuum level, so a change of binding energy between faces includes that of their potentials, and spectra wouldn't show it as it stands. Members can differ in their site and coverage, and their own records have the known errors."], "members": [{"member": "Si(100)-(2×1), with one OH and one H on each dimer, and every OH on the same side of the row", "note": "1s of C in C5H8O2, bonded to O and 2 C, and to Si of the surface", "r²SCAN": 290.6, "HSE06": 290.7, "PBEsol": 290.65}, {"member": "Si₀.₅Ge₀.₅(100), with OH on each dimer's Si and H on its Ge, on alternate sides of the row", "note": "1s of C in C5H8O2, bonded to O and 2 C, and to Ge of the surface", "r²SCAN": 290.46, "HSE06": 290.56, "PBEsol": 290.54}], "agreement": {"margin": 0.1, "all methods": {"on_each_member's_sign": {"agree": 2, "disagree": 0}, "on_each_pair's_order": {"agree": 1, "disagree": 0}}, "HSE06 against r²SCAN": {"on_each_member's_sign": {"agree": 2, "disagree": 0}, "on_each_pair's_order": {"agree": 1, "disagree": 0}, "mean_difference": 0.1, "mean_absolute_difference_as_percent_of_the_mean_size": 0.0, "mean_absolute_difference_in_changes_between_members_as_percent_of_their_mean_size": 0.0}, "PBEsol against r²SCAN": {"on_each_member's_sign": {"agree": 2, "disagree": 0}, "on_each_pair's_order": {"agree": 1, "disagree": 0}, "mean_difference": 0.065, "mean_absolute_difference_as_percent_of_the_mean_size": 0.0, "mean_absolute_difference_in_changes_between_members_as_percent_of_their_mean_size": 21.4}}}, {"quantity": "shift from free Hacac's C bonded to O and 2 C, in eV", "methods_and_checks": ["Plane-wave PAW DFT in VASP 6.6.1, as the difference of total energies with and without a core hole, corrected on a surface for the hole's periodic images. Each functional takes the same structure, which r²SCAN+rVV10 in our DFT code relaxed, mostly from a learned potential's proposal. Each element's binding energies are tied to one measured line, so the functionals' agreement on their size shows little, and it's their changes between members that test them. The runs have a frozen core, and on our test molecules r²SCAN's 2p shifts of Al, Si, P and S were on average 6 to 7% larger than all-electron PySCF's, by up to 0.6 eV, and some metals' were off by as large a share or more. A small shift whose initial- and final-state parts nearly cancel can be off by a larger one. A member with unlike atoms of an element gives the sort that its note names. Unless the quantity names an element, that atom can be of another element from one member to the next, as the one that binds comes first. Outside metals each face has its own zero, its vacuum level, so a change of binding energy between faces includes that of their potentials, and spectra wouldn't show it as it stands. Members can differ in their site and coverage, and their own records have the known errors."], "members": [{"member": "Si(100)-(2×1), with one OH and one H on each dimer, and every OH on the same side of the row", "note": "1s of C in C5H8O2, bonded to O and 2 C, and to Si of the surface; counted from free Hacac's C bonded to O and 2 C (the one at 292.87 eV in r²SCAN, 1.25, 1.43 and 1.50 Å from its heavy neighbours)", "r²SCAN": -2.27, "HSE06": -2.38, "PBEsol": -2.19}, {"member": "Si₀.₅Ge₀.₅(100), with OH on each dimer's Si and H on its Ge, on alternate sides of the row", "note": "1s of C in C5H8O2, bonded to O and 2 C, and to Ge of the surface; counted from free Hacac's C bonded to O and 2 C (the one at 292.87 eV in r²SCAN, 1.25, 1.43 and 1.50 Å from its heavy neighbours)", "r²SCAN": -2.4, "HSE06": -2.52, "PBEsol": -2.31}], "agreement": {"margin": 0.1, "all methods": {"on_each_member's_sign": {"agree": 2, "disagree": 0}, "on_each_pair's_order": {"agree": 1, "disagree": 0}}, "HSE06 against r²SCAN": {"on_each_member's_sign": {"agree": 2, "disagree": 0}, "on_each_pair's_order": {"agree": 1, "disagree": 0}, "mean_difference": -0.115, "mean_absolute_difference_as_percent_of_the_mean_size": 4.9, "mean_absolute_difference_in_changes_between_members_as_percent_of_their_mean_size": 7.7}, "PBEsol against r²SCAN": {"on_each_member's_sign": {"agree": 2, "disagree": 0}, "on_each_pair's_order": {"agree": 1, "disagree": 0}, "mean_difference": 0.085, "mean_absolute_difference_as_percent_of_the_mean_size": 3.6, "mean_absolute_difference_in_changes_between_members_as_percent_of_their_mean_size": 7.7}}}, {"quantity": "shift from free Hacac's O bonded to H and C, in eV", "methods_and_checks": ["Plane-wave PAW DFT in VASP 6.6.1, as the difference of total energies with and without a core hole, corrected on a surface for the hole's periodic images. Each functional takes the same structure, which r²SCAN+rVV10 in our DFT code relaxed, mostly from a learned potential's proposal. Each element's binding energies are tied to one measured line, so the functionals' agreement on their size shows little, and it's their changes between members that test them. The runs have a frozen core, and on our test molecules r²SCAN's 2p shifts of Al, Si, P and S were on average 6 to 7% larger than all-electron PySCF's, by up to 0.6 eV, and some metals' were off by as large a share or more. A small shift whose initial- and final-state parts nearly cancel can be off by a larger one. A member with unlike atoms of an element gives the sort that its note names. Unless the quantity names an element, that atom can be of another element from one member to the next, as the one that binds comes first. Outside metals each face has its own zero, its vacuum level, so a change of binding energy between faces includes that of their potentials, and spectra wouldn't show it as it stands. Members can differ in their site and coverage, and their own records have the known errors."], "members": [{"member": "Si(100)-(2×1), with one OH and one H on each dimer, and every OH on the same side of the row", "note": "1s of O in C5H8O2, bonded to H and C; counted from free Hacac's O bonded to H and C", "r²SCAN": -1.07, "HSE06": -1.07, "PBEsol": -1.1}, {"member": "Si₀.₅Ge₀.₅(100), with OH on each dimer's Si and H on its Ge, on alternate sides of the row", "note": "1s of O in C5H8O2, bonded to H and C; counted from free Hacac's O bonded to H and C", "r²SCAN": -1.35, "HSE06": -1.36, "PBEsol": -1.38}], "agreement": {"margin": 0.1, "all methods": {"on_each_member's_sign": {"agree": 2, "disagree": 0}, "on_each_pair's_order": {"agree": 1, "disagree": 0}}, "HSE06 against r²SCAN": {"on_each_member's_sign": {"agree": 2, "disagree": 0}, "on_each_pair's_order": {"agree": 1, "disagree": 0}, "mean_difference": -0.005, "mean_absolute_difference_as_percent_of_the_mean_size": 0.4, "mean_absolute_difference_in_changes_between_members_as_percent_of_their_mean_size": 3.6}, "PBEsol against r²SCAN": {"on_each_member's_sign": {"agree": 2, "disagree": 0}, "on_each_pair's_order": {"agree": 1, "disagree": 0}, "mean_difference": -0.03, "mean_absolute_difference_as_percent_of_the_mean_size": 2.5, "mean_absolute_difference_in_changes_between_members_as_percent_of_their_mean_size": 0.0}}}, {"quantity": "shift from free Hacac's C bonded to H and 2 C, in eV", "methods_and_checks": ["Plane-wave PAW DFT in VASP 6.6.1, as the difference of total energies with and without a core hole, corrected on a surface for the hole's periodic images. Each functional takes the same structure, which r²SCAN+rVV10 in our DFT code relaxed, mostly from a learned potential's proposal. Each element's binding energies are tied to one measured line, so the functionals' agreement on their size shows little, and it's their changes between members that test them. The runs have a frozen core, and on our test molecules r²SCAN's 2p shifts of Al, Si, P and S were on average 6 to 7% larger than all-electron PySCF's, by up to 0.6 eV, and some metals' were off by as large a share or more. A small shift whose initial- and final-state parts nearly cancel can be off by a larger one. A member with unlike atoms of an element gives the sort that its note names. Unless the quantity names an element, that atom can be of another element from one member to the next, as the one that binds comes first. Outside metals each face has its own zero, its vacuum level, so a change of binding energy between faces includes that of their potentials, and spectra wouldn't show it as it stands. Members can differ in their site and coverage, and their own records have the known errors."], "members": [{"member": "Si(100)-(2×1), with one OH and one H on each dimer, and every OH on the same side of the row", "note": "1s of C in C5H8O2, bonded to H and 2 C; counted from free Hacac's C bonded to H and 2 C", "r²SCAN": -1.54, "HSE06": -1.5, "PBEsol": -1.56}, {"member": "Si₀.₅Ge₀.₅(100), with OH on each dimer's Si and H on its Ge, on alternate sides of the row", "note": "1s of C in C5H8O2, bonded to H and 2 C; counted from free Hacac's C bonded to H and 2 C", "r²SCAN": -1.61, "HSE06": -1.58, "PBEsol": -1.62}], "agreement": {"margin": 0.1, "all methods": {"on_each_member's_sign": {"agree": 2, "disagree": 0}, "on_each_pair's_order": {"agree": 0, "disagree": 0, "too_close_to_tell": 1}}, "HSE06 against r²SCAN": {"on_each_member's_sign": {"agree": 2, "disagree": 0}, "on_each_pair's_order": {"agree": 0, "disagree": 0, "too_close_to_tell": 1}, "mean_difference": 0.035, "mean_absolute_difference_as_percent_of_the_mean_size": 2.2, "mean_absolute_difference_in_changes_between_members_as_percent_of_their_mean_size": null}, "PBEsol against r²SCAN": {"on_each_member's_sign": {"agree": 2, "disagree": 0}, "on_each_pair's_order": {"agree": 0, "disagree": 0, "too_close_to_tell": 1}, "mean_difference": -0.015, "mean_absolute_difference_as_percent_of_the_mean_size": 1.0, "mean_absolute_difference_in_changes_between_members_as_percent_of_their_mean_size": null}}}, {"quantity": "shift from free Hacac's C bonded to 3 H and C, in eV", "methods_and_checks": ["Plane-wave PAW DFT in VASP 6.6.1, as the difference of total energies with and without a core hole, corrected on a surface for the hole's periodic images. Each functional takes the same structure, which r²SCAN+rVV10 in our DFT code relaxed, mostly from a learned potential's proposal. Each element's binding energies are tied to one measured line, so the functionals' agreement on their size shows little, and it's their changes between members that test them. The runs have a frozen core, and on our test molecules r²SCAN's 2p shifts of Al, Si, P and S were on average 6 to 7% larger than all-electron PySCF's, by up to 0.6 eV, and some metals' were off by as large a share or more. A small shift whose initial- and final-state parts nearly cancel can be off by a larger one. A member with unlike atoms of an element gives the sort that its note names. Unless the quantity names an element, that atom can be of another element from one member to the next, as the one that binds comes first. Outside metals each face has its own zero, its vacuum level, so a change of binding energy between faces includes that of their potentials, and spectra wouldn't show it as it stands. Members can differ in their site and coverage, and their own records have the known errors."], "members": [{"member": "Si(100)-(2×1), with one OH and one H on each dimer, and every OH on the same side of the row", "note": "1s of C in C5H8O2, bonded to 3 H and C; counted from free Hacac's C bonded to 3 H and C (the one at 290.88 eV in r²SCAN, 1.50 Å from its heavy neighbour). Of its like atoms that share a line, only the one with the hole gives the shift. They differ in the gas, so a step to another member can include a change of atom.", "r²SCAN": -1.86, "HSE06": -1.9, "PBEsol": -1.88}, {"member": "Si₀.₅Ge₀.₅(100), with OH on each dimer's Si and H on its Ge, on alternate sides of the row", "note": "1s of C in C5H8O2, bonded to 3 H and C; counted from free Hacac's C bonded to 3 H and C (the one at 290.88 eV in r²SCAN, 1.50 Å from its heavy neighbour). Of its like atoms that share a line, only the one with the hole gives the shift. They differ in the gas, so a step to another member can include a change of atom.", "r²SCAN": -2.02, "HSE06": -2.07, "PBEsol": -2.04}], "agreement": {"margin": 0.1, "all methods": {"on_each_member's_sign": {"agree": 2, "disagree": 0}, "on_each_pair's_order": {"agree": 1, "disagree": 0}}, "HSE06 against r²SCAN": {"on_each_member's_sign": {"agree": 2, "disagree": 0}, "on_each_pair's_order": {"agree": 1, "disagree": 0}, "mean_difference": -0.045, "mean_absolute_difference_as_percent_of_the_mean_size": 2.3, "mean_absolute_difference_in_changes_between_members_as_percent_of_their_mean_size": 6.3}, "PBEsol against r²SCAN": {"on_each_member's_sign": {"agree": 2, "disagree": 0}, "on_each_pair's_order": {"agree": 1, "disagree": 0}, "mean_difference": -0.02, "mean_absolute_difference_as_percent_of_the_mean_size": 1.0, "mean_absolute_difference_in_changes_between_members_as_percent_of_their_mean_size": 0.0}}}, {"quantity": "shift from the substrate's own line, of a surface atom that the species has changed, in eV", "methods_and_checks": ["Plane-wave PAW DFT in VASP 6.6.1, as the difference of total energies with and without a core hole, corrected on a surface for the hole's periodic images. Each functional takes the same structure, which r²SCAN+rVV10 in our DFT code relaxed, mostly from a learned potential's proposal. Each element's binding energies are tied to one measured line, so the functionals' agreement on their size shows little, and it's their changes between members that test them. The runs have a frozen core, and on our test molecules r²SCAN's 2p shifts of Al, Si, P and S were on average 6 to 7% larger than all-electron PySCF's, by up to 0.6 eV, and some metals' were off by as large a share or more. A small shift whose initial- and final-state parts nearly cancel can be off by a larger one. A member with unlike atoms of an element gives the sort that its note names. Unless the quantity names an element, that atom can be of another element from one member to the next, as the one that binds comes first. Outside metals each face has its own zero, its vacuum level, so a change of binding energy between faces includes that of their potentials, and spectra wouldn't show it as it stands. Members can differ in their site and coverage, and their own records have the known errors."], "members": [{"member": "Si(100)-(2×1), with one OH and one H on each dimer, and every OH on the same side of the row", "note": "2p3/2 of surface Si bonded to O and 2 Si, and to O of the species", "r²SCAN": 1.81, "HSE06": 1.79, "PBEsol": 1.62}, {"member": "Si₀.₅Ge₀.₅(100), with OH on each dimer's Si and H on its Ge, on alternate sides of the row", "note": "2p3/2 of surface Si bonded to O, Si and Ge, and to O of the species", "r²SCAN": 1.73, "HSE06": 1.71, "PBEsol": 1.54}], "agreement": {"margin": 0.1, "all methods": {"on_each_member's_sign": {"agree": 2, "disagree": 0}, "on_each_pair's_order": {"agree": 0, "disagree": 0, "too_close_to_tell": 1}}, "HSE06 against r²SCAN": {"on_each_member's_sign": {"agree": 2, "disagree": 0}, "on_each_pair's_order": {"agree": 0, "disagree": 0, "too_close_to_tell": 1}, "mean_difference": -0.02, "mean_absolute_difference_as_percent_of_the_mean_size": 1.1, "mean_absolute_difference_in_changes_between_members_as_percent_of_their_mean_size": null}, "PBEsol against r²SCAN": {"on_each_member's_sign": {"agree": 2, "disagree": 0}, "on_each_pair's_order": {"agree": 0, "disagree": 0, "too_close_to_tell": 1}, "mean_difference": -0.19, "mean_absolute_difference_as_percent_of_the_mean_size": 10.7, "mean_absolute_difference_in_changes_between_members_as_percent_of_their_mean_size": null}}}]}